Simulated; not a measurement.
{"formula": "RbInS2", "space_group": "C2/c", "property": "an insulator's quasiparticle gap, as photoemission measures it", "method": {"name": "G₀W₀, starting from the crystal as relaxed in r²SCAN+rVV10", "program": "dft", "settings": {"start": "r²SCAN"}, "as_run": ["G₀W₀ from r²SCAN, by the DFT code, on the structure that r²SCAN+rVV10 relaxed in the DFT code, with the screening's full dependence on frequency and without spin–orbit coupling or phonons."], "by_quantity": ["band gap, least direct gap: G₀W₀ from r²SCAN"], "in_general": "One step of many-body perturbation theory corrects a starting functional's band edges for screened exchange and correlation. Excitons, phonons and spin–orbit coupling, which usually lower absorption edges, are left out. Started from r²SCAN it averaged 0.1 eV above 24 simple solids' measured gaps, and started from HSE06 0.3, scattering by 0.2. From r²SCAN, shallow filled d levels left gaps too narrow, by 1.4 eV in CuCl and 0.5 in ZnO, probably partly because our basis is incomplete. The DFT code calculates the quasiparticle levels. Our own scripts extrapolate them in plane waves and k-points, interpolate the corrections onto the crystal's denser bands, and for heavy atoms may estimate spin–orbit coupling from its effect in r²SCAN."}, "notes": ["G₀W₀ from r²SCAN, by the DFT code, on the structure that r²SCAN+rVV10 relaxed in the DFT code, with the screening's full dependence on frequency and without spin–orbit coupling or phonons."], "caution": "Some of these results are doubtful; see the notes after them.", "structure": {"cell": {"a": 11.079, "b": 11.079, "c": 15.595, "beta": 100.26}, "sites": [["Rb", "8f", 0.035, 0.1876, 0.3874], ["Rb", "8f", 0.2156, 0.4384, 0.1133], ["In", "8f", 0.1017, 0.1882, 0.6594], ["In", "8f", 0.1469, 0.4367, 0.8408], ["S", "4e", 0, 0.428, 0.25], ["S", "4e", 0, 0.9471, 0.25], ["S", "8f", 0.0467, 0.3129, 0.9391], ["S", "8f", 0.2031, 0.0627, 0.5623], ["S", "8f", 0.2404, 0.1878, 0.2495]], "relaxed_in": "r²SCAN+rVV10", "starting_structure": "a measured one from the Crystallography Open Database"}, "values": {"band_gap_by_G₀W₀_from_r²SCAN_in_eV": 3.95, "least_direct_gap_by_G₀W₀_from_r²SCAN_in_eV": 3.95, "excess_of_the_least_direct_gap_over_the_band_gap_by_G₀W₀_from_r²SCAN_in_eV": 0}, "notes_on_the_results": {"notes": ["Band gap by G₀W₀: 3.95 eV, direct, at Γ. Other k-points, in another valley or along a flat band, lie so near an edge in energy that whether the gap is direct is too close to tell. Taken at face value, the valence band is 0.05 eV lower at the zone-boundary point k = (0.5, 0.5, 0) than at Γ. Here k is in the reciprocal axes of the conventional cell.", "In r²SCAN without rVV10, G₀W₀'s two edge states lie 2.74 eV apart. With bare exact exchange in place of r²SCAN's exchange and correlation they would lie 9.2 eV apart, so screening takes back 5.3 eV. The quasiparticles' weights Z are 0.77 at the top and 0.81 at the bottom.", "Convergence: 9 k-points, with the screening and the empty bands cut off at 100 eV, give an unconverged 3.86 eV. Extrapolating the mesh, from 4 and 9 points, changes that by 0.00 eV. Extrapolating the basis, by runs with harder PAW files and cutoffs of up to 260 eV on a coarser mesh, and by a remainder that is fitted to higher cutoffs in small cells, changes it by +0.09 eV. The numerical error is about ±0.05 eV, mostly from the basis.", "Spin–orbit coupling changes r²SCAN's gap by under 0.02 eV."], "on_the_method": {"caveats": ["The numerical error is about ±0.05 eV, mostly from the basis."], "uncertainty_of_the_calculation": {"band gap": "0.05 eV"}}}, "run_times": {"this_calculation": ["G₀W₀@r²SCAN quasiparticle energies with their ground state, 2 runs (32 atoms): 36 s (1 k-point, 2,469 bands, 105 eV screening cutoff) and 1.8 min (4 k-points, 2,274 bands, 100 eV screening cutoff) on 16 vCPUs (AMD EPYC).", "G₀W₀@r²SCAN quasiparticle energies with their ground state, 3 runs (32 atoms): from 71 s (9 k-points, 2,274 bands, 100 eV screening cutoff) to 7.1 min (1 k-point, 9,133 bands, 260 eV screening cutoff) on 60 vCPUs (AMD EPYC), summing to 10 min.", "G₀W₀@r²SCAN quasiparticle energies with their ground state (32 atoms, 1 k-point, 2,274 bands, 100 eV screening cutoff): 36 s on 4 vCPUs (AMD EPYC).", "r²SCAN+rVV10 single point with band energies, 2 runs (32 atoms, 12 k-points): 33 s (bands at 1 k-point) and 36 s (bands at 3 k-points) on 16 vCPUs (Intel Xeon).", "r²SCAN single point (32 atoms, 12 k-points): 11 s on 4 vCPUs (AMD EPYC).", "r²SCAN single point (32 atoms, 48 k-points): 54 s on 16 vCPUs (Intel Xeon).", "r²SCAN single point with band energies, 5 runs (32 atoms, 12 k-points): from 7 s (bands at 6 k-points) to 14 s (bands at 8 k-points) on 16 vCPUs, summing to 54 s.", "r²SCAN single point with band energies (32 atoms, 12 k-points, bands at 1 k-point): 15 s on 4 vCPUs (AMD EPYC).", "r²SCAN+SOC single point with band energies (32 atoms, 12 k-points, with a search for the band edges over many further k-points): 58 s on 16 vCPUs (Intel Xeon).", "Together these used 12 vCPU-hours."]}}